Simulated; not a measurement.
{"formula": "La2ZrIr4Ga3", "space_group": "P-4m2", "property": "relaxed structure and formation energy", "method": {"name": "r²SCAN", "program": "our DFT code", "known_error": "On alloys and other crystals with few anions or none in our tests, it missed measured formation enthalpies by 0.05 eV per atom and volumes by 1.5% on average. Its competing phases and elements may have used any of our builds. Put on one zero, their energies agreed within 0.13 meV per atom in nine of ten, but about one magnetic run in fifty ended in another state."}, "notes": ["A learned potential took the relaxation's first steps, and DFT finished it. No distortion of lower symmetry was looked for, except any that an order of spins or orbitals brings, so the crystal may be unstable against one.", "The values with spin–orbit coupling rest on a further run, with no atom moved. All the others leave it out. In our tests on six compounds, our DFT code and VASP differed by 0.01 eV per atom on average in the coupling's effect on the formation energy.", "The hull is built from a list of measured and predicted phases of these elements, in the same method. Most of those were relaxed by a learned potential and then loosely by DFT, which in a few left the potential's cell as it was.", "In our tests the cohesive energies of 22 transition metals missed by 0.4 eV per atom on average, and a compound carries its elements' errors in proportion.", "The states at the Fermi level are averaged over about 0.1 eV.", "A label such as Ir1 counts that element's sites, in the structure's order.", "Our list of phases has no other structure of this formula, so none was compared."], "values": {"formation_energy_eV_per_atom": -0.853, "energy_above_hull_meV_per_atom": 9, "cohesive_energy_eV_per_atom": 5.91, "band_gap_eV": 0.0, "states_at_fermi_level_per_eV_per_atom": 0.52, "unenhanced_sommerfeld_coefficient_mJ_per_K2_per_mol_of_atoms": 1.22, "density_g_per_cm3": 11.33, "volume_Å3_per_atom": 19.75, "magnetic_order": "none", "formation_energy_with_spin_orbit_eV_per_atom": -0.841, "band_gap_with_spin_orbit_eV": 0.0, "states_at_fermi_level_with_spin_orbit_per_eV_per_atom": 0.54, "dimensions_of_bonding": 3, "is_polar": false, "nearest_neighbours_Å": {"Ir–Ga": 2.49, "Zr–Ir": 2.66, "La–Ga": 3.24}, "neighbours": {"La": "6 Ga (4 at 3.24 and 2 at 3.65 Å), 8 Ir (4 at 3.27 and 4 at 3.31 Å) and 2 Zr at 3.65 Å", "Zr": "4 Ir at 2.66 Å, 4 Ga at 3.01 Å and 4 La at 3.65 Å [distorted cuboctahedron]", "Ir1 and Ir2": "4 Ga at 2.49 Å, 4 Ir at 3.01 Å and 4 La at 3.27 Å [distorted cuboctahedron]", "Ir3": "3 Ga (1 at 2.56 and 2 at 2.66 Å), 2 Zr at 2.66 Å and 4 La at 3.31 Å", "Ga1": "4 Ir at 2.66 Å, 4 Zr at 3.01 Å and 4 La at 3.65 Å [distorted cuboctahedron]", "Ga2": "5 Ir (4 at 2.49 and 1 at 2.56 Å) and 4 La at 3.24 Å"}, "shortest_distances_of_other_pairs_Å": {"Ga–Ga": 3.97}, "lowest_mixture_of_other_formulas": [{"formula": "LaIr2Ga2", "space_group": "P4/nmm", "share_of_atoms": 0.5, "formation_energy_eV_per_atom": -0.823, "structure_is_from": "OQMD"}, {"formula": "LaIrGa", "space_group": "Pnma", "share_of_atoms": 0.3, "formation_energy_eV_per_atom": -0.853, "structure_is_by_analogy": true}, {"formula": "ZrIr", "space_group": "Cmcm", "share_of_atoms": 0.2, "formation_energy_eV_per_atom": -0.972, "structure_is_from": "the Materials Project"}], "energy_above_that_mixture_meV_per_atom": 9}, "structure": {"cell": {"a": 4.258, "c": 10.892}, "sites": [["La", "2g", 0, 0.5, 0.2727], ["Zr", "1a", 0, 0, 0], ["Ir", "1c", 0.5, 0.5, 0.5], ["Ir", "1d", 0, 0, 0.5], ["Ir", "2g", 0, 0.5, 0.8538], ["Ga", "1b", 0.5, 0.5, 0], ["Ga", "2g", 0, 0.5, 0.6186]], "relaxed_in": "r²SCAN", "before_relaxation": {"source": "a calculated one from the Alexandria database", "space_group": "P-4m2", "cell": {"a": 4.276, "c": 10.996}, "sites": [["La", "2g", 0, 0.5, 0.2726], ["Zr", "1a", 0, 0, 0], ["Ir", "1c", 0.5, 0.5, 0.5], ["Ir", "1d", 0, 0, 0.5], ["Ir", "2g", 0, 0.5, 0.853], ["Ga", "1b", 0.5, 0.5, 0], ["Ga", "2g", 0, 0.5, 0.6201]]}}, "notes_on_the_results": {"notes": ["The formation energy is relative to double hcp La, ω-Zr (lower in r²SCAN than its usual form), fcc Ir and α-Ga.", "No lower state came from starting with parallel spins."]}, "run_times": {"relaxation_and_ground_state": ["The learned potential PET-MAD, first guess at the structure, which DFT may not use (10 atoms): 11 s on 4 vCPUs (AMD EPYC).", "Our DFT code, r²SCAN single point, 5 runs (10 atoms): from 14 s (192 k-points, light settings) to 38 s (432 k-points) on 4 vCPUs (AMD EPYC), summing to 2.1 min.", "Our DFT code, r²SCAN relaxation (10 atoms, 196 k-points, 5 steps): 35 s on 4 vCPUs (AMD EPYC).", "Our DFT code, r²SCAN single point with band energies (10 atoms, 256 k-points, bands at 130 k-points): 17 s on 16 vCPUs (AMD EPYC).", "Our DFT code, r²SCAN single point with density of states (10 atoms, 147 k-points, 1,176-point k-mesh for the density of states): 13 s on 16 vCPUs (AMD EPYC).", "Our DFT code, r²SCAN+SOC single point with density of states (10 atoms, 147 k-points, 1,176-point k-mesh for the density of states): 41 s on 16 vCPUs (AMD EPYC).", "Together these used 31 vCPU-minutes."]}}